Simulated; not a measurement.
{"formula": "GdCuSnSe2S", "space_group": "Cmcm", "property": "Bader charges", "method": {"name": "r²SCAN, with Bader's analysis of the density", "program": "our DFT code", "known_error": "In our tests on over 100 crystals, our DFT code's and VASP's mean charges of an element differed by 0.01 e in the median, and by about 0.3 e at most, in perchlorates, where our DFT code's match a calculation with all the electrons."}, "notes": ["A Bader charge is not an oxidation state: in a salt it's usually smaller, and in an alloy it also counts how the atoms share the space.", "Our own script averages the atoms' charges, and gives any maximum of the density on a bond between two like atoms of a non-metal or metalloid to those atoms.", "The values leave out spin–orbit coupling.", "The remaining notes are on the crystal's structure and ground state.", "The gap in r²SCAN is typically 20 to 30% too narrow, by our tests.", "r²SCAN can choose the wrong magnetic order, or give one to a crystal that really has none."], "values": {"mean_charges_e": {"Gd": 1.82, "Cu": 0.34, "Sn": 1.08, "Se": -1.04, "S": -1.16}, "mean_basin_volumes_Å3": {"Gd": 16.7, "Cu": 13.8, "Sn": 23.2, "Se": 29.6, "S": 25.1}}, "structure": {"cell": {"a": 3.996, "b": 13.317, "c": 10.367}, "sites": [["Gd", "4a", 0, 0, 0], ["Cu", "4c", 0, 0.4764, 0.25], ["Sn", "4c", 0, 0.7493, 0.25], ["Se", "8f", 0, 0.3548, 0.0717], ["S", "4c", 0, 0.0739, 0.25]], "relaxed_in": "r²SCAN", "starting_structure": "a calculated one from the Open Quantum Materials Database"}, "ground_state": {"method": "r²SCAN", "program": "our DFT code", "energy_above_hull_meV_per_atom": 66, "magnetic_order": "antiferromagnetic"}, "run_times": {"this_property": ["Our DFT code, r²SCAN single point with Bader charges (12 atoms, 180 k-points, spin-polarised): 47 s on 16 vCPUs (Intel Xeon)."]}}